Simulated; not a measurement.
{"formula": "YOF", "space_group": "Pbca", "property": "spin–orbit splittings at the band edges", "method": {"name": "r²SCAN with spin–orbit coupling", "program": "dft", "known_error": "In our tests on 11 semiconductors with no atom heavier than tellurium, r²SCAN's split-off energies were typically 5% under the measured ones (in Carrier and Wei, arXiv:cond-mat/0403409), while its gaps are usually too narrow, and its spin splittings have had only one test against measurement (Sakano et al., arXiv:1205.3005)."}, "notes": ["The bands, and so the gap, were made self-consistent with spin–orbit coupling, with no atom moved.", "The crystal has an inversion, which with time reversal keeps every level twofold, so no band's spins are split.", "Coordinates of k are in the reciprocal axes of the conventional cell.", "The remaining notes are on the crystal's structure and ground state.", "The gap in r²SCAN is typically 20 to 30% too narrow, by our tests."], "values": {"r²SCAN_gap_without_the_coupling_eV": 5.48, "r²SCAN_gap_with_the_coupling_eV": 5.48, "valence_top_at": "near k = (0, 0.42, 0)", "conduction_bottom_at": "Γ", "valence_spin_splitting_meV": 0, "valence_spin_splitting_coefficient_α_eV_Å": 0, "conduction_spin_splitting_meV": 0, "conduction_spin_splitting_coefficient_α_eV_Å": 0}, "measured": ["Measured on YOF (R-3m): band gap 7.2 eV (powder)."], "structure": {"cell": {"a": 5.427, "b": 10.813, "c": 10.738}, "sites": [["Y", "8c", 0.2115, 0.0139, 0.1257], ["Y", "8c", 0.2407, 0.2367, 0.3758], ["O", "8c", 0.0078, 0.6321, 0.5048], ["O", "8c", 0.019, 0.625, 0.2419], ["F", "8c", 0.0084, 0.6161, 0.9922], ["F", "8c", 0.0118, 0.1253, 0.742]], "relaxed_in": "r²SCAN", "starting_structure": "a calculated one from the Open Quantum Materials Database"}, "ground_state": {"method": "r²SCAN", "program": "dft", "energy_above_hull_meV_per_atom": 23, "magnetic_order": "none"}, "notes_on_the_results": {"notes": ["Without the coupling, neither edge is a threefold level that lies clear of the other bands, so no split-off energy is given.", "The remaining notes are on the crystal's structure and ground state.", "The crystal lies 23 meV per atom above another structure of this formula, a measured one (COD 2106385) in space group R-3m."]}, "run_times": {"this_property": ["r²SCAN+SOC single point with band energies (48 atoms, 24 k-points, with a search for the band edges over many further k-points): 71 s on 16 vCPUs (AMD EPYC)."]}}